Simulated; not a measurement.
{"series": "Co(tmeda)(C2H5)Cl* (tmeda is tetramethylethylenediamine, C6H16N2), on the clean faces of conductors", "what_changes": "the face", "about": "These values are gathered from the members' own records, and the series may have further members that aren't given here. A pair of members is compared in the methods that have both. The methods disagree on it if two put it in opposite orders, each by more than any stated margin, and it's otherwise too close to tell if one is within that margin. Signs are counted likewise. A percentage is null where the mean size is within the margin. Agreement between methods doesn't show that they're right.", "quantities": [{"quantity": "the energy of Co(solid) + 8 CH4(g) + 2 NH3(g) + HCl(g) → Co(tmeda)(C2H5)Cl* + 9 H2(g), in eV", "methods_and_checks": ["Plane-wave PAW DFT. rev-vdW-DF2 made the structures and vibrations, from starts that learned potentials proposed, and r²SCAN+rVV10, optB88-vdW and RPBE are single points on those structures. optB88-vdW is close kin to rev-vdW-DF2, so their agreement shows little, and RPBE has no dispersion, so it binds large fragments too weakly. A star marks what is adsorbed. Each fragment is alone in its cell on a clean face, where a film that grows is crowded and rough. Energies are electronic, with no zero-point energy unless they say so. Against 9 binding energies of H, O and small molecules on Ru, Rh and Ir, derived from measurements, the mean absolute error was 0.33 eV (29% of the mean size) in rev-vdW-DF2, 0.49 (43%) in r²SCAN+rVV10, 0.33 (29%) in optB88-vdW and 0.29 (25%) in RPBE. In rev-vdW-DF2, all of them were too strong. RPBE's error is mostly that of NH₃ and two alkanes, which it binds too weakly or not at all. In rev-vdW-DF2, 7 differences between them of over 0.2 eV (0.61 on average) were 25% off, and 100% had the right sign. So rev-vdW-DF2 missed our pass mark (0.2 eV and 25%, with differences under 50% off and 85% right in sign). Trends between faces are barely tested. No measured case had a halogen, a precursor or a large ligand, or was on Mo or a compound. In all 26 whole reactions that were checked against tabulated enthalpies (of metal halides, carbonyls and RuO₄), all four methods put the way from the gaseous precursor to the film too far uphill, by a mean 1.6 to 1.9 eV a molecule (47% to 57% of the mean size). Their spread doesn't show this error, and how it's shared among the steps is unknown."], "members": [{"member": "Co(0001)", "note": "In DFT 3 of its 6 starts didn't stay whole, and the lowest of those became Co(tmeda)(C2H5)* + Cl*, so this minimum may be a high and short-lived one, whose energy is no guide to how strongly the face binds it.", "rev-vdW-DF2": 5.27, "r²SCAN+rVV10": 5.35, "optB88-vdW": 5.0, "RPBE": 9.87}, {"member": "CoAl(110)", "note": "It has a moment, but r²SCAN+rVV10 would make the whole slab a magnet. So that method ran without spin, and its energy includes rev-vdW-DF2's change with spin, of -0.07 eV. It had the program's warning on its electronic state: unconfirmed state. The solid metal has r²SCAN+rVV10's own change with spin, which is larger than rev-vdW-DF2's. So no energy against it is given in that method where the surface takes rev-vdW-DF2's. In DFT 4 of its 5 starts didn't stay whole, and the lowest of those became Co(CH3CH)(tmeda)* + Cl* + H*, so this minimum may be a high and short-lived one, whose energy is no guide to how strongly the face binds it.", "rev-vdW-DF2": 5.57, "optB88-vdW": 5.43, "RPBE": 9.64}], "agreement": {"margin": 0.05, "all methods but RPBE": {"on_each_member's_sign": {"agree": 2, "disagree": 0}, "on_each_pair's_order": {"agree": 1, "disagree": 0}}, "all methods": {"on_each_member's_sign": {"agree": 2, "disagree": 0}, "on_each_pair's_order": {"agree": 0, "disagree": 1}}, "optB88-vdW against rev-vdW-DF2": {"on_each_member's_sign": {"agree": 2, "disagree": 0}, "on_each_pair's_order": {"agree": 1, "disagree": 0}, "mean_difference": -0.205, "mean_absolute_difference_as_percent_of_the_mean_size": 3.8, "mean_absolute_difference_in_changes_between_members_as_percent_of_their_mean_size": 43.3}, "RPBE against rev-vdW-DF2": {"on_each_member's_sign": {"agree": 2, "disagree": 0}, "on_each_pair's_order": {"agree": 0, "disagree": 1}, "mean_difference": 4.33, "mean_absolute_difference_as_percent_of_the_mean_size": 80.0, "mean_absolute_difference_in_changes_between_members_as_percent_of_their_mean_size": 176.7}}}]}